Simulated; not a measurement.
{"title": "A matched pair for the selective deposition of Mo: MoF₆, with no inhibitor, on Cu(100) and on Si₃N₄", "precursor": "MoF₆ [molybdenum hexafluoride]", "co-reactant": "H₂ [hydrogen]", "series": ["Selective deposition: MoF₆ [molybdenum hexafluoride], with no inhibitor, on two surfaces. The first is each member in turn, and the second is amorphous Si₃N₄ with 4.3 NH₂ and 4.3 NH per nm²"], "method": "Plane-wave PAW DFT, on periodic slabs. Learned potentials quenched any glass and proposed the poses and paths, and r²SCAN+rVV10 refined the lowest, so it gives the structures, bond lengths and charges. The other functionals' energies are single points on those structures, with hybrids only where the slab has a gap. A lower pose or path may exist, and only a few sorts of first reaction were searched.", "known_errors": "Such calculations failed our test of whether they predict a measured selectivity. A kinetic rule, which we fixed beforehand, turned their energies into a call of growth on one surface, on the other, or with no selectivity. It was right for 22 of 50 published cases (44%), where always saying “no selectivity” is right for 25. Of the 25 selective cases it got 6 and had 3 backwards, and it called 9 of the other 25 selective. Where all the functionals agreed it was right for 19 of 38. On 24 further cases it got 11, as does that same guess. This tests the slabs, the energies and that rule together, and says nothing of any one energy's accuracy. The simpler comparisons of rates that are given here weren't tested themselves, and neither they nor the methods' agreement should be read as a forecast of whether or where a film grows. Each surface is one small, ideal patch, which is taken to stay as it is. A rate is that of the most reactive site that was found, however scarce, so a face with few such sites can seem as reactive as one with many. Steps, grain boundaries, dirt, later reactions, the precursor's decomposition in the gas and the growth of nuclei are left out, so a ratio of first steps' rates isn't a film's selectivity. This method's transition states missed our check against measurements: r²SCAN+rVV10 put 18 of 19, mostly of small molecules on silicon and metals, lower against the gas than experiments do, and was off by 0.38 eV on average (76% of their mean size, or 3.7 decades in a rate at 250 °C), and rev-vdW-DF2 by 0.30 eV (59%). A second check judged r²SCAN+rVV10's mean errors by pass marks that we fixed beforehand. Its measurements are mostly of small molecules, and its desorptions mostly of weakly bound ones, near 200 K. The 55 free-energy barriers to desorption from metals were 22% off, mostly too high, which passes, but is no better than guessing one value for all (rev-vdW-DF2 was 30% off, mostly too low, and misses). Without Au and Ag r²SCAN+rVV10's error is 32%, which would miss. The 31 on bare oxides and graphite were 18% off, which passes (rev-vdW-DF2 was 29% off, and misses). The 20 prefactors of desorption were 1.5 decades off, mostly too high, which only just passes, but is no better than guessing one value for all. The 16 free-energy barriers to a first reaction on metals were 26% off, mostly too low, which misses (rev-vdW-DF2 was 26% off, mostly too low, and misses). The 14 free-energy barriers to a layer's decomposition on metals were 51% off, mostly too high, which misses, and is no better than guessing one value for all (rev-vdW-DF2 was 50% off, and misses). The worst was four times too high, in a perfect layer that left its fragments no free site, and 3 more layers gave no value. The 10 chances that a precursor reacts at a collision were 4.2 decades off, too high in 8, which misses, and is no better than guessing one value for all (rev-vdW-DF2 was 4.0 decades off, too high in 8, and misses). About half of those references are our estimates from the dose that saturates a face, whereas the calculation is for its best site. The 12 chances that H₂ or CH₄ reacts at a collision with a metal were 1.6 decades off, too high in 12, which passes (rev-vdW-DF2 was 1.0 decades off, too high in 10, and passes). The 43 full layers' densities were 27% off, which misses. On metals the outcome was right for 42 of 43 molecules that react on heating, and 18 of 27 that leave whole, which misses. Another 5 of its slowest cases hadn't ended. No rate was checked for a precursor of Mo, Ru or Hf, on a native oxide, or for any precursor on a layer. The Si₃N₄ slab isn't in its lowest form. The values here count from the slab as it was prepared, unless they say otherwise.", "definitions": "Energies are electronic ones, in eV, with no zero-point term. A binding energy, a top and a reaction energy count from the surface and the molecule apart, and are negative where they lie lower. A reaction's top is its highest saddle, or what stands in for one, and its products may lie higher still. Its barrier is that top above the whole molecule's bound state, as it's given. No barrier was searched between that state and the gas or a path's start, so the desorption barrier is taken as the binding's size. A reaction's values are those of the site where its path was followed, and its product may lie lower at another. A table of the fastest reaction's rates takes each method's own fastest at each temperature. A star marks what is bound to the surface, and ·H a molecule or ligand that has taken up a hydrogen.", "rates": {"about": "Rates are by transition-state theory, from each named method's energies on r²SCAN+rVV10's structures, with a value for each temperature. The spread is the range of the methods' logarithms. rev-vdW-DF2 and optB88-vdW are close kin, so their agreement shows little. Gases are ideal, with their translation, rigid rotation, symmetry number and spin. Calculated vibrations are r²SCAN+rVV10's harmonic ones, of the whole molecule and of the surface's light atoms that it engages. A small imaginary one counts as real, and any under 50 cm⁻¹ is raised to that. Estimated vibrations come from a rule of ours, which turns a gas's rigid motions into soft vibrations and is fitted to calculated ones, so their prefactors are only typical ones. On 919 calculated states, most of them outside that fit, it misses the free energy's thermal part by 12% on average (about 13-fold in a rate at 280 °C), and by far more with bulky ligands, so it's shifted to match a like calculated state where there is one. Every site is taken to cover 0.2 nm², to match the calculated one, to ignore its neighbours and to trap each molecule that strikes it while it's empty. Desorption follows from that by detailed balance. “At once” marks a constant over kT/h, about 10¹³ s⁻¹, where this theory fails and no spread is given. A reaction's rate is how fast an unreacted site is converted for good, if that were its only reaction. A product can fall back until its by-product leaves, or until a further step uses it up, which is assumed to take a second. Only the time that a site spends unreacted is counted, so a rate can exceed that step's. An H atom that splits off an arriving molecule on a metal is assumed not to return. The rate includes the wait for a molecule, so it can't exceed the collisions, and methods that all reach that limit may still differ on the barrier. Tunnelling, other conformers and a weakly bound molecule's free gliding are left out, so the spread isn't the whole error. These are single steps on an ideal face, and not rates of growth.", "celsius": [250, 400, 550], "pressures_Pa": {"precursor": 10, "co-reactant": 100}}, "surfaces": {"Cu(100)": {"is": "bare Cu(100)", "work_function_eV": {"r²SCAN+rVV10": 4.66}}, "Si₃N₄": {"is": "amorphous Si₃N₄ with 4.3 NH₂ and 4.3 NH per nm²", "note": "This is one patch of 1.2 nm² of one glass, whose sites differ from each other and from other patches'. Its top has tetrahedra that share an edge, which may be unusually reactive.", "slab's_band_edges_from_the_vacuum_eV": {"r²SCAN+rVV10": {"highest_filled": -4.53, "lowest_empty": -0.76}, "HSE06-D3(BJ)": {"highest_filled": -5.15, "lowest_empty": -0.75}}}}, "precursor_on_the_clean_surfaces": {"Cu(100)": {"cell": "1.01 nm², 64 atoms before the gas, 4×4 k-points and 570 eV", "whole_molecule": {"held_by": "4 bonds between its F and the face's Cu", "shortest_distances_Å": {"its F to the face's Cu": 2.02}, "its_most_stretched_bond": "Mo–F, by 12%", "bader_charge_of_the_bound_molecule_e": -1.13, "binding_energy_eV": {"r²SCAN+rVV10": -1.97, "rev-vdW-DF2": -1.12, "optB88-vdW": -1.35, "spread": "0.85 eV (43%)"}, "vibrations": "calculated", "desorption": {"log10_prefactor_per_second_at_400_C": 14.9, "log10_rate_constant_per_second": {"r²SCAN+rVV10": [-2.9, 1.1, 3.5], "rev-vdW-DF2": [5.2, 7.4, 8.7], "optB88-vdW": [3.0, 5.7, 7.3], "spread": [8.1, 6.3, 5.2]}}}, "fastest_reaction_by_r²SCAN+rVV10_at_400_C": {"equation": "MoF₆ → MoF₅* + F*", "doubts": ["Some of these results are doubtful; see the notes after them."], "sort": "scission of its Mo–F bond", "lengths_at_its_top_Å": {"Mo–F, parting": 2.25}, "bader_charge_of_the_gas's_atoms_at_its_end_e": -1.76, "barrier_eV": {"r²SCAN+rVV10": 0.8, "rev-vdW-DF2": 1.12, "optB88-vdW": 1.13, "spread": "0.33 eV (41%)"}, "reaction_energy_eV": {"r²SCAN+rVV10": -1.59, "rev-vdW-DF2": -0.35, "optB88-vdW": -0.56, "spread": "1.24 eV (78%)"}, "vibrations": "calculated", "log10_prefactor_per_second_at_400_C": 11.6, "notes_on_the_results": {"doubts": ["By r²SCAN+rVV10 at 400 °C its product mostly falls back, so its rate rests on the assumed further step, and would be higher if that is quicker, as when its parts move apart on the metal or one of them desorbs."]}}}, "Si₃N₄": {"cell": "1.16 nm², 105 atoms before the gas, 1×1 k-points and 570 eV", "whole_molecule": {"held_by": "1 bond between its Mo and the face's N and 4 hydrogen bonds between its F and the face's H", "shortest_distances_Å": {"its Mo to the face's N": 2.32, "its F to the face's H": 2.12}, "bader_charge_of_the_bound_molecule_e": -0.38, "binding_energy_eV": {"r²SCAN+rVV10": -1.23, "rev-vdW-DF2": -0.95, "optB88-vdW": -1.14, "HSE06-D3(BJ)": -1.15, "spread": "0.28 eV (23%)"}, "vibrations": "calculated", "desorption": {"log10_prefactor_per_second_at_400_C": 17.3, "log10_rate_constant_per_second": {"r²SCAN+rVV10": [7.0, 9.3, 10.8], "rev-vdW-DF2": [9.7, 11.4, 12.5], "optB88-vdW": [7.9, 10.0, 11.3], "HSE06-D3(BJ)": [7.8, 9.9, 11.3], "spread": [2.7, 2.1, 1.7]}}}, "fastest_reaction_by_r²SCAN+rVV10_at_400_C": {"equation": "N–H* + MoF₆ → N–MoF₅* + HF", "doubts": ["Some of these results are doubtful; see the notes after them."], "sort": "exchange of its F with the face's N–H", "lengths_at_its_top_Å": {"N–H, parting": 1.43, "Mo–F, parting": 1.9, "Mo–N, forming": 2.2}, "barrier_eV": {"r²SCAN+rVV10": 0.59, "rev-vdW-DF2": 0.58, "optB88-vdW": 0.62, "HSE06-D3(BJ)": 0.6, "spread": "0.04 eV (7%)"}, "reaction_energy_with_the_by_product_in_the_gas_eV": {"r²SCAN+rVV10": -0.37, "rev-vdW-DF2": -0.33, "optB88-vdW": -0.47, "HSE06-D3(BJ)": -0.64, "spread": "0.31 eV (84%)"}, "desorption_barrier_of_the_by_product_eV": {"r²SCAN+rVV10": 0.44, "rev-vdW-DF2": 0.39, "optB88-vdW": 0.44, "HSE06-D3(BJ)": 0.35, "spread": "0.09 eV (20%)"}, "vibrations": "calculated", "log10_prefactor_per_second_at_400_C": 12.1, "notes_on_the_results": {"doubts": ["Another proposed path, which might be lower, came to nothing in DFT."]}}, "other_reactions": [{"equation": "MoF₆ → MoF₅* + F*, opening one of the face's Si–N bonds", "r²SCAN+rVV10": {"reaction_energy_eV": -1.85}, "notes_on_the_results": {"doubts": ["At 400 °C its product mostly falls back."]}}]}}, "co_reactant_on_the_clean_surface": {"Cu(100)": {"cell": "1.01 nm², 64 atoms before the gas, 4×4 k-points and 510 eV", "whole_molecule": {"held_by": "no bond or hydrogen bond, going by distances", "shortest_distances_Å": {"its H to the face's Cu": 1.81}, "its_most_stretched_bond": "H–H, by 6%", "bader_charge_of_the_bound_molecule_e": -0.02, "binding_energy_eV": {"r²SCAN+rVV10": -0.08, "rev-vdW-DF2": 0.05, "optB88-vdW": 0.08, "spread": "0.16 eV"}, "vibrations": "calculated", "desorption": {"log10_rate_constant_per_second": {"r²SCAN+rVV10": ["at once", "at once", "at once"], "rev-vdW-DF2": ["at once", "at once", "at once"], "optB88-vdW": ["at once", "at once", "at once"]}}}, "fastest_reaction_by_r²SCAN+rVV10_at_400_C": {"equation": "H₂ → H* + H*", "doubts": ["Some of these results are doubtful; see the notes after them."], "sort": "scission of its H–H bond", "lengths_at_its_top_Å": {"H–H, parting": 1.08}, "bader_charge_of_the_gas's_atoms_at_its_end_e": -0.6, "barrier_eV": {"r²SCAN+rVV10": 0.32, "rev-vdW-DF2": 0.39, "optB88-vdW": 0.46, "spread": "0.14 eV (44%)"}, "top_eV": {"r²SCAN+rVV10": 0.23, "rev-vdW-DF2": 0.44, "optB88-vdW": 0.54, "spread": "0.31 eV (135%)"}, "reaction_energy_eV": {"r²SCAN+rVV10": -0.64, "rev-vdW-DF2": -0.31, "optB88-vdW": -0.18, "spread": "0.46 eV (72%)"}, "vibrations": "calculated", "log10_prefactor_per_second_at_400_C": 12.0, "notes_on_the_results": {"doubts": ["By r²SCAN+rVV10 at 400 °C its H could return within a second, so its rate holds only if that H is carried off."]}}, "log10_rate_of_the_fastest_reaction_per_site_per_second": {"r²SCAN+rVV10": [2.3, 2.7, 2.9], "rev-vdW-DF2": [0.2, 1.1, 1.7], "optB88-vdW": [-0.7, 0.4, 1.1], "spread": [3.0, 2.3, 1.8]}}}, "co_reactant_on_what_the_precursor_leaves_at_250_C": {"Si₃N₄": {"the_fragment": "It's the product of N–H* + MoF₆ → N–MoF₅* + HF. The fragment is taken as given. By r²SCAN+rVV10 at 250 °C and 10 Pa it forms at 10^4.0 s⁻¹ for each site. That first reaction has doubts of its own. An atom that is called the face's may be the fragment's.", "cell": "1.16 nm², 110 atoms before the gas, 1×1 k-points and 570 eV", "whole_molecule": {"held_by": "no bond or hydrogen bond, going by distances", "shortest_distances_Å": {"its H to the face's Si": 3.14}, "bader_charge_of_the_bound_molecule_e": 0.0, "binding_energy_eV": {"r²SCAN+rVV10": -0.08, "rev-vdW-DF2": -0.09, "optB88-vdW": -0.11, "HSE06-D3(BJ)": -0.1, "spread": "0.03 eV"}, "vibrations": "calculated", "desorption": {"log10_prefactor_per_second_at_400_C": 12.4, "log10_rate_constant_per_second": {"r²SCAN+rVV10": [12.7, 12.6, 12.6], "rev-vdW-DF2": [12.6, 12.6, 12.5], "optB88-vdW": [12.4, 12.4, 12.4], "HSE06-D3(BJ)": [12.5, 12.5, 12.4], "spread": [0.3, 0.2, 0.2]}}}, "fastest_reaction_by_r²SCAN+rVV10_at_400_C": {"equation": "MoF₅* + H₂ → MoHF₄* + HF", "doubts": ["Some of these results are doubtful; see the notes after them."], "sort": "transfer of its hydrogen to the fragment's F", "lengths_at_its_top_Å": {"H–H, parting": 2.05, "Mo–F, parting": 3.18, "Mo–H, forming": 1.65}, "barrier_eV": {"r²SCAN+rVV10": 0.89, "rev-vdW-DF2": 0.95, "optB88-vdW": 1.01, "HSE06-D3(BJ)": 0.98, "spread": "0.12 eV (13%)"}, "top_eV": {"r²SCAN+rVV10": 0.81, "rev-vdW-DF2": 0.86, "optB88-vdW": 0.9, "HSE06-D3(BJ)": 0.88, "spread": "0.09 eV (11%)"}, "reaction_energy_with_the_by_product_in_the_gas_eV": {"r²SCAN+rVV10": 1.25, "rev-vdW-DF2": 1.23, "optB88-vdW": 1.31, "HSE06-D3(BJ)": 0.86, "spread": "0.45 eV (36%)"}, "the_same_with_the_product_settled_to_a_lower_form_which_the_rates_do_not_use_eV": {"r²SCAN+rVV10": 1.02, "rev-vdW-DF2": 0.99, "optB88-vdW": 1.09, "HSE06-D3(BJ)": 0.54, "spread": "0.55 eV (54%)"}, "desorption_barrier_of_the_by_product_eV": {"r²SCAN+rVV10": 0.64, "rev-vdW-DF2": 0.59, "optB88-vdW": 0.63, "HSE06-D3(BJ)": 0.6, "spread": "0.05 eV (8%)"}, "vibrations": "calculated", "log10_prefactor_per_second_at_400_C": 9.0, "notes_on_the_results": {"doubts": ["Its saddle is very loose, or another motion's."]}}, "log10_rate_of_the_fastest_reaction_per_site_per_second": {"r²SCAN+rVV10": [-6.8, -4.6, -3.3], "rev-vdW-DF2": [-7.2, -5.0, -3.6], "optB88-vdW": [-7.6, -5.2, -3.8], "HSE06-D3(BJ)": [-7.3, -5.1, -3.7], "spread": [0.8, 0.6, 0.5]}}}, "comparison": {"about": "These are calculated steps on ideal slabs, and no forecast of whether or where a film grows, even where the methods agree. A rule that we built on such steps called 22 of 50 published cases of selective deposition rightly (44%), where always saying “no selectivity” gets 25. What follows comes from the same states as the rates above. The precursor's uptake is how often an empty site gains it for at least a second. Where the bound molecule stays that long, every collision is assumed to count, less any that a calculated saddle before that state turns back. Otherwise it's the collisions times the chance of its likeliest reaction that leaves its central atom there. It has a range where a product can fall back or carry that atom off, or where the whole molecule, if it ignored its neighbours, would fill most sites but leaves within a second, as the further step that uses that state up takes a second or no time. Where r²SCAN+rVV10 has a by-product leave within that second, its calculated exit is the further step, and gives no range.", "log10_of_the_precursor's_uptake_on_Cu(100)_over_that_on_Si₃N₄": {"r²SCAN+rVV10": [0.2, "-2.6 to 1.0", "-3.9 to 1.7"], "rev-vdW-DF2": ["-10.1 to -2.0", "-10.0 to -1.1", "-9.9 to -0.6"], "optB88-vdW": ["-9.8 to 0.5", "-9.5 to -0.6", "-10.5 to -0.2"], "spread": [10.3, 7.4, 6.6]}, "at_400_C": "By r²SCAN+rVV10, on Cu(100) the precursor is taken up by reacting (MoF₆ → MoF₅* + F*), at about 10^1 s⁻¹, or at about 10^4 s⁻¹ if the whole molecule, which fills most sites but leaves within a second, is used up at once. On Cu(100) that uptake is an empty site's, but most sites hold the whole molecule, and so react at about 10^-3 s⁻¹. On Si₃N₄ the precursor is taken up by reacting (N–H* + MoF₆ → N–MoF₅* + HF), at about 10^3 s⁻¹. Its calculated uptake is left undecided between the two by r²SCAN+rVV10 and optB88-vdW, but at least tenfold faster on Si₃N₄ by rev-vdW-DF2. It's over 1 s⁻¹ on both by r²SCAN+rVV10."}, "run_times": {"about": "Measured hours of all the calculations that this pair draws on, most of which other records share. A card is a GPU.", "programs": ["dft", "dft", "PET-MAD-S 1.6.0", "simple-dftd3 1.7"], "r²SCAN+rVV10": {"core_hours": 581.64}, "rev-vdW-DF2": {"core_hours": 30.35}, "optB88-vdW": {"core_hours": 21.65}, "HSE06-D3(BJ)": {"core_hours": 2.89, "card_hours": 0.09}, "searches, and other runs": {"core_hours": 148.22, "card_hours": 0.1}}}